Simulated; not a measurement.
{"material": "monolayer MoSe₂ on NiSi₂(111)", "family": "contacts to monolayer semiconductors", "design": {"channel": "MoSe2", "contact": "NiSi2", "face": null}, "system": "monolayer MoSe₂ on NiSi₂(111)", "channel": "MoSe₂", "contact": "NiSi₂", "contact_structure": "fluorite", "contact_face": "(111)", "method": "One unstrained sheet on a slab of the contact, relaxed in r²SCAN+rVV10 by our DFT code, with 0.1 eV of Gaussian smearing, from a structure that the learned potential PET-MAD had chosen and relaxed. The free sheet's HSE06 band edges, with spin–orbit shifts from r²SCAN in VASP, are placed by the electrostatic potential at the sheet's innermost atoms. The values are the cells' weighted mean.", "check_against_measurements": {"summary": "Against published spectra of 18 monolayers on clean conductors (such as those of Bruix et al.), hole barriers were 0.20 eV off (root mean square, and 0.64 at worst), and the change from one channel to another 0.13 eV off, while three monolayer transistors' electron barriers (Xing et al. and Liu et al.) were 0.16 to 0.63 eV under the calculated ones. The change from one contact to another is much less sure: in those spectra it was 0.23 eV off, no better than predicting no change (0.20), and in devices, mostly of thicker flakes that were calculated as one sheet, it was 0.34 eV off against 0.42, a gain that rests on one laboratory's series, with only 5 of 14 large calculated changes measured at half their size or more. One more measured contact gave no result, as its relaxation didn't settle. A later comparison, with one spectrum each of MoSSe, WSSe, PtTe₂, phosphorene, arsenene and PbI₂ (such as that of Sakano et al.), was worse: their hole barriers were 0.38 eV off (0.73 for phosphorene), and a change of channel 0.41 eV, against 0.73 for predicting none. Beyond those, only the dichalcogenides of Mo and W, PtSe₂, InSe and GaSe were compared. The other properties, the metallic compounds and most of the other contacts weren't.", "properties": {"electron barrier": {"bar": "missed, with an error of 0.23 eV in a change of contact in spectra, against 0.20 for predicting no change, though it met the bar in devices and, over all the spectra, for a change of channel", "least_change_taken_as_resolved": "0.45 eV"}, "hole barrier": {"bar": "missed, with an error of 0.23 eV in a change of contact in spectra, against 0.20 for predicting no change, though it met the bar in devices and, over all the spectra, for a change of channel", "least_change_taken_as_resolved": "0.45 eV"}}, "failed": {"a barrier's change between two contacts, against spectra": "an error in a change of 0.23 eV, against a bar of 0.40 and 0.20 for predicting no change, though it beat that against devices"}}, "limits": "This is an ideal, clean and static contact to an undoped sheet, unlike a metal that is evaporated straight onto one. The free sheet's edges are moved rigidly, which leaves out the contact's screening of the gap and the mixing of their states. Barriers read from transistors can be far lower. Only pure Fe, Co and Ni have spin, and no charge density wave is looked for. The sheet can shift one thin slab's work function by up to about 0.3 eV.", "definitions": "The electron barrier is the sheet's conduction edge less the Fermi level, and the hole barrier the Fermi level less its valence edge. The spacing is between the two facing planes of atoms. The work of separation parts the two without letting either relax.", "free_sheet": {"structure": "2H", "lattice_A": [3.304, 3.304], "ionisation_energy_eV": 5.622, "electron_affinity_eV": 3.817}, "values": {"electron_barrier_eV": 0.71, "hole_barrier_eV": 1.095, "work_function_of_slab_underside_eV": 4.664, "vacuum_level_change_on_adding_sheet_eV": -0.133, "rigid_work_of_separation_J_per_m2": 0.379, "spacing_between_outer_planes_A": 3.099}, "cells": [{"contact_thickness": "9 planes", "contact_strains": [0.0036, 0.0036], "area_A2": 37.81, "weight": 0.5, "values": {"electron_barrier_eV": 0.713, "hole_barrier_eV": 1.092, "work_function_of_slab_underside_eV": 4.648, "vacuum_level_change_on_adding_sheet_eV": -0.115, "rigid_work_of_separation_J_per_m2": 0.381, "spacing_between_outer_planes_A": 3.102}, "largest_force_eV_per_A": 0.018, "structure_from_learned_potential": {"cell_A": [[6.607, 0.0, 0.0], [-3.304, 5.722, 0.0], [0.0, 0.0, 28.161]], "symbols": ["Mo", "Se", "Se", "Mo", "Se", "Se", "Mo", "Se", "Se", "Mo", "Se", "Se", "Si", "Si", "Si", "Ni", "Ni", "Ni", "Si", "Si", "Si", "Si", "Si", "Si", "Ni", "Ni", "Ni", "Si", "Si", "Si", "Si", "Si", "Si", "Ni", "Ni", "Ni", "Si", "Si", "Si"], "positions_A": [[1.597, 4.164, 19.498], [1.595, 6.069, 21.161], [1.593, 6.069, 17.846], [-0.055, 7.025, 19.505], [-0.055, 8.935, 21.159], [-0.05, 8.928, 17.849], [4.901, 4.165, 19.498], [4.896, 6.072, 21.159], [4.896, 6.076, 17.855], [3.243, 7.025, 19.5], [3.248, 8.932, 21.16], [3.252, 8.938, 17.843], [-0.001, 0.002, 14.67], [3.312, 1.911, 14.658], [0.008, 3.817, 14.659], [2.2, 3.816, 13.904], [-1.092, 5.718, 13.912], [-1.096, 1.91, 13.904], [1.106, 1.902, 13.207], [-2.203, 3.817, 13.205], [1.108, 5.726, 13.196], [2.202, 3.815, 11.61], [2.202, 0.0, 11.61], [-1.101, 1.907, 11.61], [1.101, 1.907, 10.842], [-2.202, 3.815, 10.842], [1.101, 5.722, 10.842], [0.0, 0.0, 10.059], [3.304, 1.907, 10.059], [0.0, 3.815, 10.059], [1.101, 1.907, 8.475], [4.405, 3.815, 8.475], [4.405, 0.0, 8.475], [0.0, 0.0, 7.757], [3.304, 1.907, 7.757], [0.0, 3.815, 7.757], [2.202, 3.815, 7.0], [2.202, 0.0, 7.0], [-1.101, 1.907, 7.0]]}, "structure_after_dft": {"cell_A": [[6.607, 0.0, 0.0], [-3.304, 5.722, 0.0], [0.0, 0.0, 28.161]], "symbols": ["Mo", "Se", "Se", "Mo", "Se", "Se", "Mo", "Se", "Se", "Mo", "Se", "Se", "Si", "Si", "Si", "Ni", "Ni", "Ni", "Si", "Si", "Si", "Si", "Si", "Si", "Ni", "Ni", "Ni", "Si", "Si", "Si", "Si", "Si", "Si", "Ni", "Ni", "Ni", "Si", "Si", "Si"], "positions_A": [[1.607, 4.184, 19.425], [1.601, 6.088, 21.086], [1.595, 6.088, 17.761], [-0.049, 7.047, 19.433], [-0.045, 8.957, 21.086], [-0.041, 8.951, 17.766], [4.909, 4.189, 19.427], [4.904, 6.093, 21.088], [4.905, 6.098, 17.77], [3.25, 7.039, 19.427], [3.256, 8.951, 21.079], [3.258, 8.953, 17.771], [-0.007, -0.001, 14.666], [3.309, 1.907, 14.667], [0.004, 3.811, 14.661], [2.197, 3.814, 13.924], [-1.097, 5.716, 13.929], [-1.098, 1.909, 13.924], [1.105, 1.902, 13.233], [-2.206, 3.813, 13.232], [1.104, 5.725, 13.223], [2.202, 3.815, 11.656], [2.202, 0.0, 11.656], [-1.101, 1.907, 11.656], [1.101, 1.907, 10.864], [-2.202, 3.815, 10.864], [1.101, 5.722, 10.864], [0.0, 0.0, 10.082], [3.304, 1.907, 10.082], [0.0, 3.815, 10.082], [1.101, 1.907, 8.508], [4.405, 3.815, 8.508], [4.405, 0.0, 8.508], [0.0, 0.0, 7.805], [3.304, 1.907, 7.805], [0.0, 3.815, 7.805], [2.202, 3.815, 7.087], [2.202, 0.0, 7.087], [-1.101, 1.907, 7.087]]}}, {"contact_thickness": "12 planes", "contact_strains": [0.0036, 0.0036], "area_A2": 37.81, "weight": 0.5, "values": {"electron_barrier_eV": 0.708, "hole_barrier_eV": 1.097, "work_function_of_slab_underside_eV": 4.681, "vacuum_level_change_on_adding_sheet_eV": -0.151, "rigid_work_of_separation_J_per_m2": 0.377, "spacing_between_outer_planes_A": 3.096}, "largest_force_eV_per_A": 0.004, "structure_from_learned_potential": {"cell_A": [[6.607, 0.0, 0.0], [-3.304, 5.722, 0.0], [0.0, 0.0, 31.261]], "symbols": ["Mo", "Se", "Se", "Mo", "Se", "Se", "Mo", "Se", "Se", "Mo", "Se", "Se", "Si", "Si", "Si", "Ni", "Ni", "Ni", "Si", "Si", "Si", "Si", "Si", "Si", "Ni", "Ni", "Ni", "Si", "Si", "Si", "Si", "Si", "Si", "Ni", "Ni", "Ni", "Si", "Si", "Si", "Si", "Si", "Si", "Ni", "Ni", "Ni", "Si", "Si", "Si"], "positions_A": [[1.595, 4.164, 22.598], [1.594, 6.069, 24.261], [1.592, 6.068, 20.946], [-0.057, 7.025, 22.605], [-0.056, 8.935, 24.259], [-0.052, 8.928, 20.949], [4.9, 4.165, 22.598], [4.895, 6.072, 24.259], [4.895, 6.075, 20.955], [3.242, 7.025, 22.599], [3.246, 8.931, 24.259], [3.251, 8.937, 20.943], [-0.001, 0.001, 17.763], [3.312, 1.91, 17.751], [0.008, 3.817, 17.752], [2.2, 3.815, 16.994], [-1.093, 5.718, 17.0], [-1.097, 1.91, 16.994], [1.106, 1.902, 16.298], [-2.204, 3.816, 16.297], [1.107, 5.725, 16.287], [2.202, 3.815, 14.708], [2.202, 0.0, 14.708], [-1.101, 1.907, 14.708], [1.101, 1.907, 13.923], [-2.202, 3.815, 13.923], [1.101, 5.722, 13.923], [0.0, 0.0, 13.169], [3.304, 1.907, 13.169], [0.0, 3.815, 13.169], [1.101, 1.907, 11.6], [4.405, 3.815, 11.6], [4.405, 0.0, 11.6], [0.0, 0.0, 10.852], [3.304, 1.907, 10.852], [0.0, 3.815, 10.852], [2.202, 3.815, 10.055], [2.202, 0.0, 10.055], [-1.101, 1.907, 10.055], [6.607, 0.0, 8.478], [3.304, 1.907, 8.478], [0.0, 3.815, 8.478], [2.202, 3.815, 7.762], [2.202, 0.0, 7.762], [-1.101, 1.907, 7.762], [1.101, 1.907, 7.0], [4.405, 3.815, 7.0], [4.405, 0.0, 7.0]]}, "structure_after_dft": {"cell_A": [[6.607, 0.0, 0.0], [-3.304, 5.722, 0.0], [0.0, 0.0, 31.261]], "symbols": ["Mo", "Se", "Se", "Mo", "Se", "Se", "Mo", "Se", "Se", "Mo", "Se", "Se", "Si", "Si", "Si", "Ni", "Ni", "Ni", "Si", "Si", "Si", "Si", "Si", "Si", "Ni", "Ni", "Ni", "Si", "Si", "Si", "Si", "Si", "Si", "Ni", "Ni", "Ni", "Si", "Si", "Si", "Si", "Si", "Si", "Ni", "Ni", "Ni", "Si", "Si", "Si"], "positions_A": [[1.68, 4.744, 22.499], [1.673, 6.65, 24.161], [1.665, 6.648, 20.839], [0.022, 7.609, 22.508], [0.027, 9.519, 24.16], [0.032, 9.513, 20.839], [4.978, 4.756, 22.499], [4.972, 6.659, 24.16], [4.975, 6.666, 20.839], [3.319, 7.606, 22.5], [3.326, 9.517, 24.153], [3.326, 9.516, 20.844], [0.0, -0.0, 17.746], [3.304, 1.908, 17.752], [0.0, 3.815, 17.736], [2.194, 3.818, 17.024], [-1.098, 5.713, 17.025], [-1.094, 1.914, 17.024], [1.108, 1.901, 16.333], [-2.211, 3.812, 16.333], [1.104, 5.732, 16.333], [2.202, 3.815, 14.755], [2.202, 0.0, 14.755], [-1.101, 1.907, 14.755], [1.101, 1.907, 13.965], [-2.202, 3.815, 13.965], [1.101, 5.722, 13.965], [0.0, 0.0, 13.18], [3.304, 1.907, 13.18], [0.0, 3.815, 13.18], [1.101, 1.907, 11.649], [4.405, 3.815, 11.649], [4.405, 0.0, 11.649], [0.0, 0.0, 10.86], [3.304, 1.907, 10.86], [0.0, 3.815, 10.86], [2.202, 3.815, 10.074], [2.202, 0.0, 10.074], [-1.101, 1.907, 10.074], [6.607, 0.0, 8.498], [3.304, 1.907, 8.498], [0.0, 3.815, 8.498], [2.202, 3.815, 7.803], [2.202, 0.0, 7.803], [-1.101, 1.907, 7.803], [1.101, 1.907, 7.093], [4.405, 3.815, 7.093], [4.405, 0.0, 7.093]]}}], "run_times": ["starting structure from the learned potential PET-MAD, 2 runs (39 to 48 atoms): 16 to 30 s each on 16 vCPUs (AMD EPYC, Intel Xeon).", "r²SCAN+rVV10 relaxation in our DFT code, 2 runs (39 to 48 atoms): 162 to 484 s each on 16 vCPUs (AMD EPYC).", "r²SCAN+rVV10 single point in our DFT code, 2 runs (39 to 48 atoms): 75 to 160 s each on 16 vCPUs (AMD EPYC).", "r²SCAN+rVV10 single points on the whole and its two parts in our DFT code, 2 runs (39 to 48 atoms): 67 to 114 s each on 16 vCPUs (AMD EPYC)."]}